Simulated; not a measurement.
{"title": "Solution and diffusion of Ar in amorphous WN", "host": "amorphous WN", "guest": "Ar", "method": "Plane-wave PAW DFT in VASP 6.6.1, as means over periodic cells of 100 to 120 atoms that learned potentials quenched. The learned potential PET-MAD-S 1.6 mapped the guest's sites and hops. r²SCAN chose among them, and relaxed the lowest site and the highest saddle. PBEsol and RPBE are single points on those structures, scaled to their own volumes of the host, and may themselves prefer others. The searches, relaxations and vibrations used 400 eV, the k-point (¼, ¼, ¼), Gaussian smearing of 0.15 eV and, for most elements, cheaper PAW files. The final single points used 500 eV, a shifted 2×2×2 mesh and smearing of 0.1 eV, extrapolated to none, with the files N_GW_new, Ar_GW, W_sv. Atoms were moved without spin. r²SCAN's final run was repeated from starting moments for the glass alone, and for another structure if that or a rough test of its own gained over 0.01 eV. The lower counts, and the other methods have no spin. r²SCAN favours moments, so a few μB in a cell needn't mean that the real glass is magnetic. The potential's own forces on the glass alone were subtracted from it, and we added weak springs against the glass's rearrangements, which it puts too low. Sites and tops were ranked by DFT's single points, less the potential's estimate of their further relaxation, and it also chose the steps of DFT's relaxations. The highest saddle was converged on DFT's forces, has a negative curvature along its mode, and was relaxed to both sides. The energies of the other sites and tops are r²SCAN's single points at structures that the potential relaxed, and so are too high, and can lie over the converged saddle. The chain's neighbours and jumps are all the potential's, and its sample of places is spread evenly over the potential's ranking.", "lab_check": "This sort of case hasn't been checked against measurements. For H in metallic glasses, the same calculation mostly gave barriers that were too high, by 30 to 80%, and too low a D.", "known_errors": "Six cells with H, O or F were repeated in r²SCAN in four ways: on a 3×3×3 mesh, at 600 eV with more exact PAW files, relaxed on the final settings, and in a second program (our DFT code). The activation energy of diffusion moved by at most 0.08 eV or 6%, and the solution energy by at most 0.03 eV or 14% for H, and 0.11 eV or 3% for O and F. The search can err by more. A harder map, from another seed, changed neither energy in three cells with H. In six with O or F it left the solution energy alone, and changed the activation energy by −7 to +3%, or once by −13% through a fall of the glass's own. In three with Cl it moved the solution energy by −0.9 to +0.2 eV (up to 70%), and the activation energy by −8 to +39%. Relaxing four more sites in DFT gave a lower total energy in 2 of 12 cells with O or F, by 8 and 24% of the activation energy, perhaps through falls of the glass's own. No other guest had these tests. They came before a further search, with the guest in each host atom's place, which a cell names if it had it. Between the cells of one glass, the activation energy of diffusion has a standard deviation of about 15%. The solution energy's is 0.06 eV for H in alloys and 0.2 eV in nitrides and carbides (of a typical 0.4 eV), 0.2 to 0.3 eV for N, O and F (about 10%), 0.3 to 0.4 eV for B, C and Cl (35 to 50%), and 0.2, 0.45 and 0.7 eV for He, S and Ar (about 20%). Br's is 0.7 eV, as large as its typical value. A smaller difference between two hosts may be chance.", "the_host": {"cells": "3 periodic cells with no surface, chosen from four or five for a low energy and no strong Bragg peak, though so small a cell can be partly ordered or demixed. Learned potentials quenched them from the melt (NEP89, under 1 GPa, at about 200 and 500 K/ps; PET-MAD-S 1.6 at about 300 K/ps), with springs to keep hot anions from pairing. The learned PET-MAD-S 1.6 annealed each briefly and kept whichever of 360 or more local disturbances, swaps of unlike atoms among them, lowered it, and r²SCAN relaxed it to about zero stress, in our DFT code, which also gave its density and modulus. Such a glass can still settle further, and a deposited film can be more porous, less pure or crystalline.", "atoms_in_a_cell": {"N": 56, "W": 56}, "density_g_cm3": 14.01, "rough_bulk_modulus_GPa": 280.0}, "definitions": "The guest is one added, neutral atom in a cell of fixed size. No atom is taken out, so a slow reaction with the film could end lower. Its solution energy is that of the lowest site found, over the glass and one atom's share of Ar gas, in the same method. The activation energy of permeation is that of the highest saddle on the lowest chain of hops found that repeats without end, in whichever direction is easiest, from the same zero, and can be negative. That of diffusion is the difference of the two. Both are for a dilute guest that has found the lowest site, with no pores, surfaces or other guests, and none of the three includes vibrations. A chain restores the glass once in each period, so any easier way that leaves it changed, as by trading places with its atoms, is missed. Sites at which the potential shows that the glass has had a fall of its own aren't used. Where DFT still finds that the glass's moves at the site or the saddle lower it without the guest, that energy counts from the lower glass. The guest's own damage can hide such a fall, and none is taken out of the total energies of the chain and the other places. Vibrations are the guest's own, harmonic, with the host held, and at the saddle the two highest count. All three can be real there, since the unstable mode also moves the host. A zero-point term is to be added to its energy. D can be off by several orders of magnitude, and by most when cold. It's the chain's mean squared jump times the quantum harmonic rate from the lowest site over the highest saddle, with no tunnelling, no other sites filled and no other saddles. Its mean over the cells is geometric. A partial volume comes from the rise in pressure and the host's rough bulk modulus, and so does the estimated change at a relaxed volume, which isn't included in any value. Neighbours are at most 15% farther than the nearest atom, or 28% once each distance is divided by the sum of the two covalent radii. atoms_near gives the x, y and z from the guest, in Å, of the atoms within 3.4 Å. Charges are Bader's.", "means_over_the_cells": {"solution_energy_eV": {"PBEsol": 3.53, "RPBE": 4.14}, "activation_energy_of_permeation_eV": {"r²SCAN": 9.52, "PBEsol": 8.98, "RPBE": 9.58}, "activation_energy_of_diffusion_eV": {"r²SCAN": 4.87, "PBEsol": 4.68, "RPBE": 4.45}, "zero-point_terms_eV": {"r²SCAN": {"solution_energy": 0.04, "activation_energy_of_permeation": 0.05, "activation_energy_of_diffusion": 0.01}}, "log10_of_D_in_m²_per_s": {"25 °C": {"r²SCAN": -89.4, "PBEsol": -86.0, "RPBE": -82.2, "spread": 7.2}, "100 °C": {"r²SCAN": -72.8, "PBEsol": -70.1, "RPBE": -67.1, "spread": 5.7}, "400 °C": {"r²SCAN": -43.4, "PBEsol": -42.0, "RPBE": -40.3, "spread": 3.2}}, "log10_of_the_ideal_gas's_pressure_in_bar_that_half_fills_the_lowest_site": {"25 °C": {"r²SCAN": 71.5, "PBEsol": 66.7, "RPBE": 77.0, "spread": 10.3}, "100 °C": {"r²SCAN": 58.5, "PBEsol": 54.6, "RPBE": 62.9, "spread": 8.3}, "400 °C": {"r²SCAN": 35.4, "PBEsol": 33.2, "RPBE": 37.8, "spread": 4.6}}}, "methods_agree_on_the_sign_of": {"solution_energy": true, "activation_energy_of_permeation": true}, "methods'_spread_as_a_%_of_the_activation_energy_of_diffusion": 9, "by_cell": {"cell 1": {"search": "On the potential, 220 starts, 100 shakes of the lower sites and 550 rough paths gave sites at 65 places over 1 Å apart, and 23 saddles. No saddles were found to join 15 of the paths that were refined, which count by their highest points. Of its 179 minima, 36 weren't used, as the glass there had made a move that, on the potential, also lowers it without the guest. In its further search for the lowest site, 1527 starts had the guest in a host atom's place, and that atom in a hole beside it.", "solution_energy_eV": {"r²SCAN": 4.65, "PBEsol": 4.3, "RPBE": 5.13}, "activation_energy_of_permeation_eV": {"r²SCAN": 9.52, "PBEsol": 8.98, "RPBE": 9.58}, "activation_energy_of_diffusion_eV": {"r²SCAN": 4.87, "PBEsol": 4.68, "RPBE": 4.45}, "r²SCAN": {"lowest_site": {"neighbours_Å": "W 2.54, N 2.59, N 2.62, N 2.64, N 2.68, W 2.90, W 2.92, W 3.15, W 3.19", "charge_e": -0.06, "cell's_moment_μB": {"with_the_guest": 0.0, "glass_alone": 0.0}, "wavenumbers_per_cm": "179, 186, 294", "partial_volume_Å³": 12.0, "estimated_change_at_a_relaxed_volume_eV": -0.23, "host's_largest_move_Å": "N 1.54", "without_the_guest": "the glass relaxes to another state, at +1.14 eV on the searches' settings", "atoms_near": "W -0.93 -1.99 1.27; N 1.53 -0.38 -2.06; N -2.36 -0.74 0.87; N -0.51 2.00 -1.65; N 0.91 -1.36 2.12; W 1.52 1.69 -1.80; N -2.00 -0.59 -2.05; W 2.38 0.11 1.70; N -0.44 -2.94 -0.22; N -1.94 2.15 0.94; W -0.57 1.96 2.39; N 2.87 1.28 -0.04; W -0.28 -0.17 -3.17; W -0.43 3.31 -0.02"}, "highest_saddle": {"neighbours_Å": "W 2.22, N 2.35, N 2.41, W 2.47, N 2.54", "charge_e": -0.13, "cell's_moment_μB": {"with_the_guest": 0.0, "glass_alone": 0.0}, "wavenumbers_per_cm": "187, 281, 477", "partial_volume_Å³": 20.5, "estimated_change_at_a_relaxed_volume_eV": -0.51, "host's_largest_move_Å": "N 1.75", "without_the_guest": "the glass relaxes to another state, at -0.09 eV on the searches' settings", "atoms_near": "W 1.96 -0.19 -1.03; N -1.66 -1.57 0.55; N -1.00 1.43 1.65; W -2.18 -0.55 -1.03; N -1.47 1.36 -1.55; N 2.33 0.17 1.14; W 1.62 -1.75 1.59; N 0.11 -0.63 2.83; N 2.07 1.90 -0.97; W 1.03 1.31 2.47; W 0.31 2.24 -2.02; W -1.97 -0.40 2.31; W -1.98 2.49 0.17; N 1.34 -1.67 -2.42; N -3.19 0.34 0.76"}, "total_energies_over_the_lowest_site's_on_the_searches'_settings_eV": {"an_even_sample_of_the_places": [["3 N, 3 W", 1.52], ["6 N, 6 W", 2.08], ["6 N, 6 W", 3.29], ["5 N, 4 W", 3.77], ["2 N, 7 W", 5.22], ["2 N, 4 W", 4.89], ["3 N, 5 W", 5.84], ["4 N, 3 W", 7.45], ["4 N, 4 W", 7.33], ["4 N, 3 W", 7.97]], "one_period_of_the_chain": [{"from": "5 N, 4 W", "site_eV": 3.77, "jump_Å": 3.7, "through": "4 N, 3 W", "converged_saddle_eV": 4.72}, {"from": "4 N, 2 W", "site_eV": 2.72, "jump_Å": 1.6, "through": "4 N, 4 W", "top_eV": 3.1}, {"from": "5 N, 5 W", "site_eV": 0.48, "jump_Å": 0.5, "through": "5 N, 3 W", "top_eV": 1.65}, {"from": "4 N, 3 W", "site_eV": 0.99, "jump_Å": 0.4, "through": "5 N, 3 W", "top_eV": 1.85}, {"from": "5 N, 3 W", "site_eV": 1.73, "jump_Å": 1.7, "through": "6 N, 3 W", "top_eV": 1.71}, {"from": "4 N, 4 W", "site_eV": 1.43, "jump_Å": 3.3, "through": "4 N, 4 W", "top_eV": 3.57}, {"from": "6 N, 4 W", "site_eV": 2.36, "jump_Å": 2.5, "through": "4 N, 3 W", "top_eV": 4.19}]}}}, "cell 2": {"search": "On the potential, 220 starts, 100 shakes of the lower sites and 925 rough paths gave sites at 74 places over 1 Å apart, and 30 saddles. No saddles were found to join 14 of the paths that were refined, which count by their highest points. Of its 229 minima, 4 weren't used, as the glass there had made a move that, on the potential, also lowers it without the guest. In its further search for the lowest site, 1506 starts had the guest in a host atom's place, and that atom in a hole beside it.", "solution_energy_eV": {"r²SCAN": 3.9, "PBEsol": 3.31, "RPBE": 4.28}, "no_activation_energy": "DFT converged no saddle at the highest top of the lowest chain. r²SCAN's single point at the potential's structure for that top lies 5.43 eV over the lowest site, in total energy on the searches' settings.", "r²SCAN": {"lowest_site": {"neighbours_Å": "N 2.53, N 2.57, W 2.65, N 2.73, N 2.75, W 2.82, N 2.90, W 3.25", "charge_e": -0.03, "cell's_moment_μB": {"with_the_guest": 0.0, "glass_alone": 0.0}, "wavenumbers_per_cm": "165, 213, 311", "partial_volume_Å³": 8.8, "estimated_change_at_a_relaxed_volume_eV": -0.16, "host's_largest_move_Å": "W 1.17", "without_the_guest": "the glass relaxes to another state, at +1.19 eV on the searches' settings", "atoms_near": "N -0.83 2.38 0.22; N 1.68 -1.52 -1.22; W -2.06 1.08 1.26; N -1.22 -2.04 -1.35; N 0.59 -2.10 1.67; W 0.27 -2.79 -0.23; N 1.39 1.42 -2.11; N -1.62 -0.40 2.38; N 0.78 1.02 2.68; N 2.85 -0.21 1.51; W 0.70 3.00 -1.04; N 2.00 2.56 0.50; N -3.32 0.31 0.09; N -1.71 0.97 -2.75"}, "total_energies_over_the_lowest_site's_on_the_searches'_settings_eV": {"an_even_sample_of_the_places": [["2 N, 2 W", 2.3], ["5 N, 9 W", 1.7], ["4 N, 2 W", 3.22], ["4 N, 5 W", 4.54], ["5 N, 5 W", 4.55], ["7 N, 7 W", 4.29], ["3 N, 6 W", 5.08], ["4 N, 6 W", 4.66], ["4 N, 5 W", 6.26], ["2 N, 5 W", 7.48]]}}}, "cell 3": {"search": "On the potential, 220 starts, 100 shakes of the lower sites and 719 rough paths gave sites at 71 places over 1 Å apart, and 24 saddles. No saddles were found to join 22 of the paths that were refined, which count by their highest points. In its further search for the lowest site, 1472 starts had the guest in a host atom's place, and that atom in a hole beside it.", "solution_energy_eV": {"PBEsol": 2.97, "RPBE": 3.01}, "no_activation_energy": "DFT converged no saddle at the highest top of the lowest chain. r²SCAN's single point at the potential's structure for that top lies 8.86 eV over the lowest site, in total energy on the searches' settings.", "r²SCAN": {"lowest_site": {"neighbours_Å": "W 2.54, N 2.64, N 2.68, N 2.69, W 3.02, W 3.19", "charge_e": -0.04, "cell's_moment_μB": {"with_the_guest": 0.0, "glass_alone": 0.0}, "wavenumbers_per_cm": "127, 186, 272", "partial_volume_Å³": 32.6, "estimated_change_at_a_relaxed_volume_eV": -1.06, "host's_largest_move_Å": "W 2.06", "without_the_guest": "the glass relaxes to another state, at +0.22 eV on the searches' settings", "atoms_near": "W 1.84 -1.24 1.23; N -1.13 1.91 -1.43; N 0.73 -0.38 2.55; N -2.37 -1.21 0.41; N 1.84 2.26 0.23; N 1.08 -2.79 0.00; W -0.43 -1.47 -2.60; N 1.49 -1.32 -2.28; W 0.92 2.58 -1.63; N 1.96 1.11 -2.42"}, "total_energies_over_the_lowest_site's_on_the_searches'_settings_eV": {"an_even_sample_of_the_places": [["4 N, 1 W", 3.66], ["4 N, 6 W", 2.96], ["5 N, 6 W", 5.09], ["5 N, 7 W", 6.11], ["4 N, 10 W", 5.46], ["3 N, 5 W", 5.57], ["4 N, 6 W", 6.98], ["4 N, 5 W", 7.0], ["6 N, 9 W", 6.79], ["4 N, 4 W", 8.33]]}}}}, "doubts": ["Some of these results are doubtful; see the notes after them."], "notes_on_the_results": {"doubts": ["In cell 1, at the lowest site one of the host's N atoms has moved 1.5 Å, to another place. The search can miss lower sites of that sort, and the way to this one wasn't calculated.", "In cell 3, at the lowest site one of the host's W atoms has moved 2.1 Å, to another place. The search can miss lower sites of that sort, and the way to this one wasn't calculated.", "The mean activation energies are over only 1 of the 3 cells."]}, "run_times": ["r²SCAN relaxation of the glass alone, in VASP, 3 runs (112 atoms): 416 to 536 s each on 16 vCPUs (AMD EPYC, Intel Xeon).", "a map of the guest's sites and hops on the learned potential PET-MAD-S 1.6, 3 runs (113 atoms): 5,226 to 8,704 s each on 32 vCPUs (AMD EPYC, Intel Xeon).", "r²SCAN single points, relaxations and vibrations at the guest's sites, in VASP, 6 runs (113 atoms): 683 to 3,198 s each on 32 vCPUs (AMD EPYC, Intel Xeon).", "final r²SCAN single point without spin, in VASP, 10 runs (112 to 113 atoms): 742 to 1,559 s each on 32 vCPUs (AMD EPYC, Intel Xeon).", "final r²SCAN single point with spin, in VASP, 3 runs (112 atoms): 1,333 to 1,586 s each on 32 vCPUs (AMD EPYC, Intel Xeon).", "r²SCAN single points with and without spin, in VASP, 7 runs (112 to 113 atoms): 365 to 641 s each on 16 vCPUs (AMD EPYC).", "final PBEsol single point without spin, in VASP, 10 runs (112 to 113 atoms): 337 to 572 s each on 32 vCPUs (AMD EPYC, Intel Xeon).", "final RPBE single point without spin, in VASP, 10 runs (112 to 113 atoms): 419 to 601 s each on 32 vCPUs (AMD EPYC, Intel Xeon).", "r²SCAN relaxation of the glass with its guest taken out, in VASP, 19 runs (112 atoms): 655 to 2,868 s each on 16 vCPUs (AMD EPYC, Intel Xeon).", "r²SCAN single points, saddles and vibrations along the guest's chains of hops, in VASP, 3 runs (113 atoms): 6,102 to 12,352 s each on 32 vCPUs (Intel Xeon).", "the guest in the host's atoms' places, on the learned potential PET-MAD-S 1.6, 3 runs (113 atoms): 2,515 to 4,289 s each on 32 vCPUs (AMD EPYC, Intel Xeon).", "r²SCAN single points of the guest's gas or crystal, in VASP (1 atoms): 42 s on 16 vCPUs (AMD EPYC).", "PBEsol single points of the guest's gas or crystal, in VASP (1 atoms): 31 s on 16 vCPUs (AMD EPYC).", "RPBE single points of the guest's gas or crystal, in VASP (1 atoms): 34 s on 16 vCPUs (AMD EPYC)."]}